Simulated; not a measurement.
{"formula": "Y4NiIn3", "space_group": "P4/mmm", "property": "orbital make-up of the electronic states", "method": {"name": "r²SCAN, with Löwdin's projections of the states", "program": "our DFT code", "known_error": "In our tests on 61 crystals, our DFT code and VASP agreed within 0.05 eV on a centre and 1 point on a share nine times in ten, but another choice of orbitals often changes a share by 10 to 60% of itself, and typically moves a centre by 0.1 eV, or by 0.3 for an early metal's d and 0.7 for a metal's p."}, "notes": ["Our DFT code projects the states on free atoms' orbitals, made orthogonal by Löwdin's method, and our own script averages over energy, so counts and shares are approximate.", "A shell's centre is the mean energy of the middle 80% of its filled states, over all its element's atoms, and its marks are the means around their 10% and 90% points. Its count includes its share of the bonds, so a formally empty shell has one too.", "Energies are from the Fermi level, and states are counted down to −12 eV, or −17 for Y 4d, In 5s and In 5p. A shell may have gaps between its marks, so its centre is a mean and needn't be a level. Weight in a distant band can pull a mark far out, and the centre too.", "Densities of states are of both spins, and are converged to about 5%, except beside narrow peaks and in dips. Those at the Fermi level are averaged over about 0.1 eV, so beside a steep edge they take in its tail.", "The rest of the states lies in shells that aren't named, such as most elements' outer s, or in no orbital, as between the atoms. Most metals' empty p shells aren't projected on, so their neighbours' counts and shares take in part of that weight.", "The d shell of Y is wide enough to take in part of the neighbours' states, so its weight in the filled states and at the Fermi level can be too high.", "These states are calculated without spin–orbit coupling, which would split In 5p."], "caution": "The crystal's structure or ground state is in some doubt; see the notes after the results.", "values": {"filled_shells": {"Y 4d": {"electrons_per_atom": 2.1, "centre_eV": -1.98, "lower_mark_eV": -5.0, "upper_mark_eV": -0.4}, "Ni 3d": {"electrons_per_atom": 8.9, "centre_eV": -1.76, "lower_mark_eV": -2.3, "upper_mark_eV": -0.9}, "In 5s": {"electrons_per_atom": 1.1, "centre_eV": -5.83, "lower_mark_eV": -7.5, "upper_mark_eV": -3.0}, "In 5p": {"electrons_per_atom": 2.3, "centre_eV": -2.2, "lower_mark_eV": -5.5, "upper_mark_eV": -0.7}}, "states_at_the_fermi_level_per_eV_per_atom": 0.54, "mean_states_per_eV_per_atom_in_ranges_from_the_fermi_level": {"−1.5 to 0 eV": 0.7, "−0.3 to 0 eV": 0.41, "0 to 0.3 eV": 0.64, "0 to 1.5 eV": 0.74}, "shares_at_the_fermi_level_percent": {"Y 4d": 58, "In 5p": 20, "Ni 3d": 11, "In 5s": 2, "the rest": 8}, "states_at_the_fermi_level_per_eV_per_atom_of_its_element": {"Y 4d": 0.63, "Ni 3d": 0.49, "In 5s": 0.03, "In 5p": 0.29}}, "structure": {"cell": {"a": 3.464, "c": 16.413}, "sites": [["Y", "2g", 0, 0, 0.0988], ["Y", "2g", 0, 0, 0.3663], ["Ni", "1c", 0.5, 0.5, 0], ["In", "1d", 0.5, 0.5, 0.5], ["In", "2h", 0.5, 0.5, 0.2342]], "relaxed_in": "r²SCAN", "starting_structure": "a calculated one from the Alexandria database"}, "ground_state": {"method": "r²SCAN", "program": "our DFT code", "energy_above_hull_meV_per_atom": 62, "magnetic_order": "antiferromagnetic", "kind_of_order_is_decided_in_this_method": false}, "notes_on_the_results": {"notes": ["Within 1.5 eV of the Fermi level the density of states, per eV and atom and averaged over about 0.1 eV, is highest (1.46) at the lower end of that range. Within 1.5 eV of the Fermi level it is lowest (0.37) at −0.25 eV.", "The remaining notes are on the crystal's structure and ground state.", "The magnetic order is undecided, since the lowest states are too close to rank with confidence. DFT often gives a metal weak moments that the real one lacks, so this one's may not be real."]}, "run_times": {"this_property": ["Our DFT code, r²SCAN single point with density of states (16 atoms, 300 k-points, 1,083-point k-mesh for the density of states, spin-polarised): 1.8 min on 16 vCPUs (AMD EPYC)."]}}